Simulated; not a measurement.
{"formula": "Nb5O12F", "space_group": "Pmma", "property": "band gap", "method": {"name": "HSE06, without phonons or spin–orbit coupling, but for the values that name the coupling", "program": "dft", "known_error": "In our tests on 25 oxides of early transition metals to which it gave 2 to 4 eV, HSE06 missed the measured gap, mostly an edge of absorption, by 0.4 eV on average, and was usually too wide."}, "notes": ["HSE06's band edges were sought on its k-mesh, at points where the ground state's bands lie at or near their edges, and where its own levels pointed to a narrower gap. So a place that symmetry doesn't fix is usually taken from those bands, and is only rough.", "Coordinates of k are in the reciprocal axes of the conventional cell."], "values": {"band_gap_eV": 3.09, "gap_type": "indirect", "valence_top_at": "zone-boundary point k = (0, 0.5, 0)", "conduction_bottom_at": "near k = (0, 0, 0.4)", "least_direct_gap_eV": 3.81, "least_direct_gap_at": "near k = (0, 0, 0.4)", "band_gap_with_spin_orbit_eV": 3.1}, "structure": {"cell": {"a": 17.784, "b": 3.804, "c": 6.438}, "sites": [["Nb", "2e", 0.25, 0, 0.242], ["Nb", "4i", 0.0642, 0, 0.3102], ["Nb", "4i", 0.1433, 0, 0.7847], ["O", "2e", 0.25, 0, 0.8111], ["O", "2f", 0.25, 0.5, 0.1934], ["O", "4i", 0.0483, 0, 0.6191], ["O", "4i", 0.1459, 0, 0.0933], ["O", "4i", 0.1714, 0, 0.4632], ["O", "4j", 0.0583, 0.5, 0.2809], ["O", "4j", 0.1293, 0.5, 0.8003], ["F", "2a", 0, 0, 0]], "relaxed_in": "r²SCAN", "starting_structure": "a calculated one from the Materials Project"}, "ground_state": {"method": "r²SCAN", "program": "dft", "energy_above_hull_meV_per_atom": 24, "band_gap_eV": 2.15, "magnetic_order": "none"}, "notes_on_the_results": {"notes": ["The gap with spin–orbit coupling is HSE06's, plus the 0.01 eV that the coupling adds to the gap in r²SCAN on this structure."]}, "run_times": {"this_property": ["HSE06 single point with band energies (36 atoms, 24 k-points, bands at 5 k-points): 45 s on 16 vCPUs (AMD EPYC).", "r²SCAN+SOC single point with band energies (36 atoms, 24 k-points, with a search for the band edges over many further k-points): 31 s on 16 vCPUs (AMD EPYC).", "Together these used 20 vCPU-minutes.", "Of these, the runs added for a study of the band edges with spin–orbit coupling (methods run: r²SCAN+SOC) used 8.3 vCPU-minutes.", "A calculation may also rest on runs that weren't added for it."]}}